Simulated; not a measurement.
{"formula": "VCoAl5", "space_group": "P4/mmm", "property": "magnetic moments under pressure", "method": {"name": "r²SCAN, from cells of slightly less and more volume with the shape and atoms relaxed, at 0 K", "program": "dft", "known_error": "In our tests of r²SCAN on three strongly magnetic metals, the net moment's fall with pressure was within 12% of the measured one in two of them, but three times too small in YFe₂, and in 29 crystals whose d ln m/d ln V was 1 or more, another meta-GGA found no magnetic order in half, and typically differed by a factor of two in the rest."}, "notes": ["The remaining notes are on the crystal's structure and ground state.", "r²SCAN puts the magnetic metals Cr, Fe and Co too low in energy beside many of their compounds, so one that has been made can seem unstable, most of all where that element is among its competing phases.", "r²SCAN can give a metal moments that are too large, or that the real one lacks, and can choose the wrong order."], "structure": {"cell": {"a": 4.045, "c": 6.334}, "sites": [["V", "1a", 0, 0, 0], ["Co", "1b", 0, 0, 0.5], ["Al", "1c", 0.5, 0.5, 0], ["Al", "4i", 0, 0.5, 0.2932]], "relaxed_in": "r²SCAN", "starting_structure": "a calculated one from the Alexandria database"}, "values": {"log_moment_slope_with_log_volume": 2.25, "hydrostatic_bulk_modulus_GPa": 117}, "ground_state": {"method": "r²SCAN", "program": "dft", "energy_above_hull_meV_per_atom": 65, "magnetic_order": "antiferromagnetic"}, "notes_on_the_results": {"notes": ["With 2% less and more volume (steps of 0.02 in ln V), and the shape and atoms relaxed, in the same magnetic order, the pressure changes by +2.43 and −2.23 GPa, which is a bulk modulus of 117 GPa. Each 1% of volume changes a by 0.35% and c by 0.30%.", "The integral of the spin density's size, which is 0.48 μB per atom, changes by −4.46% when squeezed and by +4.52% when stretched, so d ln m/d ln V is 2.25."]}, "run_times": {"this_property": ["r²SCAN relaxation in a fixed cell, 5 runs (14 atoms, 432 k-points, spin-polarised): from 9 s (2 steps) to 30 s (3 steps) on 16 vCPUs, summing to 81 s."]}}